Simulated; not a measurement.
{"formula": "Ag2CuMnF8", "space_group": "I-4m2", "property": "phonon spectrum", "method": {"name": "harmonic phonons by finite displacements in r²SCAN+U", "program": "Our DFT code for the forces and phonopy 4.13 for the interpolation, with our own scripts for the force constants and sums", "known_error": "In our tests of r²SCAN, 11 of 136 crystals with a measured structure had an imaginary mode, and in 7 crystals whose lowest mode was at 20i to 73i cm⁻¹, VASP's lay within 9 cm⁻¹ of it."}, "notes": ["The force constants are from frozen waves at 4 distinct wavevectors, on a superlattice that is at least 12 Å across.", "The electrons are smeared by 0.15 eV, which weakens any anomaly that comes from the Fermi surface.", "The zone's boundary is listed only where a wave doubles the cell.", "The k-points can move a metal's low modes far: in our tests a denser mesh raised one by half in one metal, and made a large imaginary one real in another.", "The dispersion's lines are in the reciprocal axes of the conventional cell, and run from Γ up to the wave that doubles the primitive cell. A point with * is interpolated, which is least sure for the lowest branches, and can make a real mode imaginary.", "A negative frequency is an imaginary one.", "Wavevectors q are in the reciprocal axes of the conventional cell.", "The remaining notes are on the crystal's structure and ground state.", "r²SCAN+U can choose the wrong magnetic order, or give one to a crystal that really has none."], "caution": "Some of these results are doubtful; see the notes after them.", "structure": {"cell": {"a": 6.148, "c": 8.45}, "sites": [["Ag", "2a", 0, 0, 0], ["Ag", "2c", 0, 0.5, 0.25], ["Cu", "2b", 0, 0, 0.5], ["Mn", "2d", 0, 0.5, 0.75], ["F", "8i", 0.2052, 0, 0.223], ["F", "8i", 0.2912, 0, 0.5243]], "relaxed_in": "r²SCAN+U (U = 1.7 eV on Mn)", "starting_structure": "a calculated one from the Alexandria database"}, "values": {"has_imaginary_modes": true, "most_imaginary_frequency_cm-1": -101, "most_imaginary_at": "q = (0, 0, 1)", "highest_frequency_cm-1": 635, "optical_frequencies_at_gamma_cm-1": [-84, -24, -24, 18, 18, 30, 45, 91, 91, 118, 153, 153, 168, 191, 191, 197, 208, 224, 263, 263, 265, 265, 312, 312, 324, 463, 485, 524, 559, 559, 586, 586, 589], "frequencies_at_zone_boundary_cm-1": {"q = (0, 0, 1)": [-101, -52, -52, -37, -16, -16, 28, 62, 62, 89, 89, 97, 113, 129, 144, 144, 193, 201, 224, 224, 243, 251, 251, 255, 296, 306, 306, 313, 447, 481, 519, 559, 559, 588, 588, 589], "q = (1/2, 0, 1/2)": [-83, -42, -32, -25, -19, 20, 59, 65, 74, 76, 84, 114, 127, 137, 146, 170, 188, 200, 206, 228, 241, 252, 253, 266, 292, 308, 310, 323, 374, 473, 483, 559, 573, 587, 606, 634], "q = (1/2, 1/2, 0)": [-66, -44, -28, 35, 37, 48, 58, 69, 76, 98, 107, 113, 118, 135, 170, 171, 188, 192, 218, 228, 245, 258, 259, 265, 296, 304, 314, 331, 370, 424, 458, 546, 603, 608, 630, 635]}, "dispersion_cm-1": {"(ζ, 0, 0)": {"ζ = 0": [-84, -24, -24, 0, 0, 0, 18, 18, 30, 45, 91, 91, 118, 153, 153, 168, 191, 191, 197, 208, 224, 263, 263, 265, 265, 312, 312, 324, 463, 485, 524, 559, 559, 586, 586, 589], "ζ = 1/2*": [-81, -46, -37, -28, -11, 24, 57, 62, 73, 77, 89, 120, 128, 138, 147, 172, 190, 201, 202, 233, 235, 249, 258, 265, 290, 308, 310, 326, 379, 477, 483, 562, 574, 587, 608, 634], "ζ = 1": [-101, -52, -52, -37, -16, -16, 28, 62, 62, 89, 89, 97, 113, 129, 144, 144, 193, 201, 224, 224, 243, 251, 251, 255, 296, 306, 306, 313, 447, 481, 519, 559, 559, 588, 588, 589]}, "(ζ, ζ, 0)": {"ζ = 0": [-84, -24, -24, 0, 0, 0, 18, 18, 30, 45, 91, 91, 118, 153, 153, 168, 191, 191, 197, 208, 224, 263, 263, 265, 265, 312, 312, 324, 463, 485, 524, 559, 559, 586, 586, 589], "ζ = 1/4*": [-77, -36, -26, 21, 28, 34, 37, 59, 63, 73, 105, 111, 113, 141, 159, 169, 192, 192, 209, 215, 230, 256, 265, 265, 279, 310, 314, 326, 407, 453, 486, 557, 585, 594, 616, 617], "ζ = 1/2": [-66, -44, -28, 35, 37, 48, 58, 69, 76, 98, 107, 113, 118, 135, 170, 171, 188, 192, 218, 228, 245, 258, 259, 265, 296, 304, 314, 331, 370, 424, 458, 546, 603, 608, 630, 635]}, "(0, 0, ζ)": {"ζ = 0": [-84, -24, -24, 0, 0, 0, 18, 18, 30, 45, 91, 91, 118, 153, 153, 168, 191, 191, 197, 208, 224, 263, 263, 265, 265, 312, 312, 324, 463, 485, 524, 559, 559, 586, 586, 589], "ζ = 1/2*": [-93, -44, -44, -18, -5, -5, 30, 35, 35, 83, 87, 87, 110, 144, 144, 149, 191, 209, 211, 211, 232, 258, 258, 260, 280, 309, 309, 317, 451, 479, 521, 557, 557, 587, 587, 589], "ζ = 1": [-101, -52, -52, -37, -16, -16, 28, 62, 62, 89, 89, 97, 113, 129, 144, 144, 193, 201, 224, 224, 243, 251, 251, 255, 296, 306, 306, 313, 447, 481, 519, 559, 559, 588, 588, 589]}}, "density_of_states": {"bin_width_cm-1": 40, "percent_of_modes": [6, 9, 10, 7, 7, 9, 10, 8, 2, 2, 1, 3, 2, 2, 7, 6], "percent_imaginary": 11.0}, "mean_frequency_cm-1": null, "zero_point_energy_meV_per_atom": null, "vibrational_entropy_J_per_K_mol_atoms": null, "isochoric_heat_capacity_J_per_K_mol_atoms": null}, "ground_state": {"method": "r²SCAN+U", "program": "our DFT code", "energy_above_hull_meV_per_atom": 129, "magnetic_order": "ferromagnetic", "kind_of_order_is_decided_in_this_method": false}, "notes_on_the_results": {"notes": ["The imaginary modes weren't calculated again with more k-points, although too few can make one where the bands are steep.", "There are imaginary modes at 4 of the 4 wavevectors that were calculated. The lowest calculated mode is 101i cm⁻¹ at the zone-boundary point q = (0, 0, 1). It has 100% of its kinetic energy on F, and moves the atoms mostly perpendicular to c. F moves furthest. So the crystal, as calculated, would distort at 0 K, unless zero-point motion prevents it. Heat can make such a structure stable, which harmonic phonons can't show.", "The sums over the modes don't count as values, since they need every mode to be real. With every imaginary mode, which is 11.0% of all, taken as a real one of the same size, the sums over the zone give a mean frequency of 239 cm⁻¹, a zero-point energy of 44.5 meV per atom, and at 298 K an entropy of 33.5 and a heat capacity of 21.5 J/(K·mol of atoms). The lowest gap in the spectrum runs from 331 to 364 cm⁻¹.", "It's calculated as a metal, without LO–TO splitting, so if the real crystal has a gap, the top of each band of modes may be too low.", "The forces are those of its calculated ferromagnetic order at 0 K.", "r²SCAN can invent an imaginary mode in a magnetic metal: in our test it gave a stable ferromagnet (hcp Co) a large one, in two programs. But 11% of the modes in its spectrum are imaginary, against 1% in that test.", "The remaining notes are on the crystal's structure and ground state.", "The magnetic order is undecided, since the lowest states are too close to rank with confidence.", "The Mn ions lie on a symmetry axis and, by a rough count from the net moment, may have their d level partly filled. Uniform strains that split it led to no clearly lower state, but no run started from a Jahn–Teller distortion that alternates from ion to ion. So r²SCAN+U could have missed a gap that needs such a distortion, or an order of the orbitals or charges.", "The crystal comes out as a metal with its U, which suits insulators: a U favours moments, and an order of charges or orbitals that would open a gap can be missed."]}, "run_times": {"this_property": ["Our DFT code, r²SCAN+U single point, 56 runs (spin-polarised): from 26 s (12 atoms, 8×8×8 k-mesh) to 5.0 min (24 atoms, 256 k-points) on 16 vCPUs, summing to 2.3 h.", "phonopy, phonon spectrum and thermal properties from given force constants (12 atoms): 4 s on 4 vCPUs (Intel Xeon).", "phonopy, phonon density of states from given force constants (12 atoms): 3 s on 4 vCPUs (Intel Xeon).", "phonopy, phonon dispersion from given force constants (12 atoms): 2 s on 4 vCPUs (Intel Xeon).", "Together these used 37 vCPU-hours."]}}